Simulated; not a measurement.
{"formula": "La8Co2Ru", "space_group": "C2/m", "property": "optical response and colour of a metal", "method": {"name": "r²SCAN", "program": "dft", "known_error": "In our tests on 21 metals, its reflectance near 633 nm missed the measured one by 4 percentage points in the median, but by 19 to 28 in copper, TiN and AuAl₂, and in an earlier test by 38 in VN."}, "notes": ["The spectrum is that of independent particles, without local fields or spin–orbit coupling. The free electrons' damping isn't calculated, but taken as 0.1 eV. The transitions between bands are smeared by 0.1 eV, and their lifetimes, which would smooth peaks and dips, are left out.", "A reflectance is a flat surface's at normal incidence, and the colour is that of its mirror reflection in daylight. They and ε are means over polarisations. The film is free-standing and has that mean ε, and the sunlight is AM1.5G. The sphere is far smaller than the wavelength, and a value for a range is a mean over photon energy.", "r²SCAN misplaces the f levels of La, so the transitions from or to them are unreliable.", "The lowest plasmon is taken as the first energy at which ε₁ rises through zero with an ε₂ under 2, or under 5 if that zero is sharp. The strongest peak of energy loss can lie far higher. Over 8 eV ε₁ often grazes zero, so the plasmon can be many eV wide, and another zero could have counted. Its energy hasn't been tested against measurement.", "The remaining notes are on the crystal's structure and ground state.", "r²SCAN puts the magnetic metals Cr, Fe and Co too low in energy beside many of their compounds, so one that has been made can seem unstable, most of all where that element is among its competing phases."], "caution": "The crystal's structure or ground state is in some doubt; see the notes after the results.", "structure": {"cell": {"a": 12.428, "b": 8.678, "c": 6.567, "beta": 102.33}, "sites": [["La", "4i", 0.162, 0, 0.7843], ["La", "4i", 0.4078, 0, 0.24], ["La", "8j", 0.1266, 0.2133, 0.2859], ["Co", "4i", 0.3164, 0, 0.5905], ["Ru", "2a", 0, 0, 0]], "relaxed_in": "r²SCAN", "starting_structure": "a calculated one from the Alexandria database"}, "values": {"unscreened_plasma_energy_of_free_electrons_eV": 2.05, "least_unscreened_plasma_energy_over_polarisations_eV": 1.75, "polarisation_of_plasmon_and_onset": "in the direction in which the crystal conducts best", "lowest_plasmon_eV": 10.38, "interband_onset_eV": null, "reflectance_percent": {"450 nm": 57, "550 nm": 59, "633 nm": 61, "650 nm": 62}, "permittivity_at_633_nm": {"ε1": -6.2, "ε2": 21}, "interband_ε2": {"0.5 eV": 82, "0.75 eV": 57, "1 eV": 46, "1.25 eV": 37, "1.5 eV": 29, "2 eV": 20, "3 eV": 12, "5 eV": 5.5}, "plasmonic_quality_−ε1/ε2_at_633_nm": 0.29, "colour_CIELAB": {"L*": 81, "a*": 0, "b*": 2, "C*": 2}, "sunlight_absorbed_by_an_opaque_piece_percent": 38, "daylight_through_a_10_nm_film_percent": 23, "width_of_hyperbolic_range_eV": 0.0, "absorption_of_a_small_sphere_in_water_um2_per_um3": {"400 to 700 nm": 16, "700 to 1350 nm": 4.3}, "mean_interband_ε2_from_800_to_2500_nm": 47}, "ground_state": {"method": "r²SCAN", "program": "dft", "energy_above_hull_meV_per_atom": 89, "magnetic_order": "none"}, "notes_on_the_results": {"notes": ["The free electrons' plasma energy is 2.05 eV (2.3 at 31° from c, 2.1 along b and 1.7 at 43° from a). The plasmon is given for light polarised in the direction in which the crystal conducts best. With the transitions between bands, the lowest plasmon lies at 10.38 eV, where that polarisation's ε₁ rises through zero and ε₂, with the free electrons' part, is 0.59.", "For light polarised in the direction in which the crystal conducts best, the ε₂ of the transitions between bands is already over 1 at 0.3 eV, the lowest energy that is looked at, so no onset is given. A clear window, in which it stays under 1 just above the plasmon, is looked for only where the plasmon lies under 5 eV.", "At 633 nm, depending on the polarisation, the reflectance runs from 58 to 64%, a contrast of 6 points.", "The absorption of a small sphere of it in water has no strong, clear peak between 0.5 and 5 eV, but rises to 96 μm² per μm³ by 5 eV. The sphere's plasmon needs ε₁ near −3.5 and a small ε₂.", "From 0.3 eV, the lowest energy that is looked at, to 1.63 eV, ε₁ is negative for one polarisation and positive for another. But to count as hyperbolic it has to be larger in size than ε₂ in both, and no such range is 0.05 eV wide. Within that stretch it comes nearest at 0.64 eV, where ε is −14 + 72i at 33° from a and 9.3 + 46i at 45° from c.", "The remaining notes are on the crystal's structure and ground state.", "The crystal's relaxation moved far from the starting structure."]}, "run_times": {"this_property": ["r²SCAN single point with independent-particle optics (11 atoms, 192 k-points, 274 bands, k·p interpolation between the k-points): 2.2 min on 16 vCPUs (AMD EPYC)."]}}